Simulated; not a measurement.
{"formula": "Rb2NaBiCl6", "space_group": "P2_1/c", "property": "Bader charges", "method": {"name": "r²SCAN+rVV10, with Bader's analysis of the density", "program": "our DFT code", "known_error": "In our tests on over 100 crystals, our DFT code's and VASP's mean charges of an element differed by 0.01 e in the median, and by about 0.3 e at most, in perchlorates, where our DFT code's match a calculation with all the electrons."}, "notes": ["A Bader charge is not an oxidation state: in a salt it's usually smaller, and in an alloy it also counts how the atoms share the space.", "Our own script averages the atoms' charges, and gives any maximum of the density on a bond between two like atoms of a non-metal or metalloid to those atoms.", "The values leave out spin–orbit coupling.", "The remaining notes are on the crystal's structure and ground state.", "Without spin–orbit coupling, the gap in r²SCAN+rVV10 of a compound of Pb, Bi or Po can be far wider than the real one, as it is in PbTe and Bi₂Te₃.", "With spin–orbit coupling a gap in r²SCAN+rVV10 is usually too narrow, so it needn't be nearer the real one than the gap without."], "caution": "The crystal's structure or ground state is in some doubt; see the notes after the results.", "values": {"mean_charges_e": {"Rb": 0.88, "Na": 0.88, "Bi": 1.76, "Cl": -0.73}, "mean_basin_volumes_Å3": {"Rb": 28.4, "Na": 8.9, "Bi": 19.8, "Cl": 35.0}}, "structure": {"cell": {"a": 7.317, "b": 7.653, "c": 12.843, "beta": 124.32}, "sites": [["Rb", "4e", 0.2293, 0.0663, 0.7498], ["Na", "2a", 0, 0, 0], ["Bi", "2d", 0.5, 0, 0.5], ["Cl", "4e", 0.1574, 0.197, 0.4594], ["Cl", "4e", 0.2671, 0.7032, 0.4612], ["Cl", "4e", 0.3296, 0.0121, 0.2509]], "relaxed_in": "r²SCAN+rVV10", "starting_structure": "a calculated one from the Alexandria database"}, "ground_state": {"method": "r²SCAN+rVV10", "program": "our DFT code", "energy_above_hull_meV_per_atom": 8, "magnetic_order": "none"}, "notes_on_the_results": {"notes": ["The remaining notes are on the crystal's structure and ground state.", "Learned potentials relaxed some other structures of this formula and put them higher, and DFT didn't calculate them, so one may still be lower."]}, "run_times": {"this_property": ["Our DFT code, r²SCAN+rVV10 single point with Bader charges (20 atoms, 72 k-points): 11 s on 16 vCPUs (AMD EPYC)."]}}